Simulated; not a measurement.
{"formula": "Y3ScSb2", "space_group": "Immm", "property": "magnetic ground state among collinear orders", "method": {"name": "r²SCAN+rVV10", "program": "dft", "known_error": "On metals with no moment on V to Ni or in an f shell in our tests, it told rightly whether a magnet has a net moment or is an antiferromagnet in 4 of 7, gave moments to 7 of 18 that have no magnetic order, and made weak magnets' moments several times too large. Its competing phases and elements may have used any of our builds. Put on one zero, their energies agreed within 0.13 meV per atom in nine of ten, but about one magnetic run in fifty ended in another state."}, "notes": ["The moments are spins alone, and a site's is that within a sphere whose radius is about 0.4 of its atom's shortest bond.", "A label such as Y1 counts that element's sites, in the structure's order.", "The values with spin–orbit coupling rest on a further run, with no atom moved and the spins started along c. All the others leave it out.", "r²SCAN+rVV10 can give a metal moments that are too large, or that the real one lacks, and can choose the wrong order."], "caution": "Some of these results are doubtful; see the notes after them.", "values": {"magnetic_order": "ferromagnetic", "kind_of_order_is_decided_in_this_method": true, "net_moment_μB_per_formula_unit": 2.49, "magnetisation_T": 0.18, "site_moments_μB": {"Y1": 0.37, "Y2": 0.19, "Sc": 0.63}, "spin_polarisation_at_fermi_level_percent": -14, "with_spin_orbit": {"sizes_of_spin_moments_μB": {"Y": {"from": 0.23, "to": 0.4}, "Sc": 0.66}, "net_spin_moment_μB_per_formula_unit": 2.74}, "without_it_on_the_same_k_points": {"sizes_of_spin_moments_μB": {"Y": {"from": 0.23, "to": 0.4}, "Sc": 0.66}, "net_spin_moment_μB_per_formula_unit": 2.74}, "list_of_orders": [{"order": "parallel spins", "energy_meV_per_magnetic_atom": 0}, {"order": "spins opposed in none of the Sc–Y1 pairs at 3.11 Å, none of the Y1–Y1 pairs at 4.34 Å, none of the Sc–Sc pairs at 4.34 Å and all of the Sc–Y1 pairs at 8.34 Å", "energy_meV_per_magnetic_atom": 16.5}, {"order": "spins opposed in all of the Sc–Sc pairs at 4.34 Å (no moment on Y)", "energy_meV_per_magnetic_atom": 22}]}, "structure": {"cell": {"a": 4.342, "b": 4.444, "c": 16.683}, "sites": [["Y", "2a", 0, 0, 0], ["Y", "4j", 0.5, 0, 0.178], ["Sc", "2c", 0.5, 0.5, 0], ["Sb", "4j", 0.5, 0, 0.3655]], "relaxed_in": "r²SCAN+rVV10", "starting_structure": "a calculated one from the Alexandria database"}, "ground_state": {"method": "r²SCAN+rVV10", "program": "dft", "energy_above_hull_meV_per_atom": 32}, "notes_on_the_results": {"notes": ["By their coarse meshes of k-points, the list's energies can be several meV off.", "The polarisation is averaged over about 0.1 eV, and is negative since it favours the minority spin.", "This is the lowest state found from 12 collinear starts. The list's distances and energies, per magnetic atom, are from rougher runs with fewer k-points, on the structure relaxed from parallel spins. With the two compared states relaxed and with the full k-points, the best other state lies 16.1 meV per magnetic atom higher. The list leaves out further states, from +26 up. The atoms that count as magnetic here are 1/3 of the Y and all of the Sc."]}}